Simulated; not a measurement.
{"formula": "Sr2Ru2CP2", "space_group": "C2/m", "property": "optical response and colour of a metal", "method": {"name": "r²SCAN", "program": "dft", "known_error": "In our tests on 21 metals, its reflectance near 633 nm missed the measured one by 4 percentage points in the median, but by 19 to 28 in copper, TiN and AuAl₂, and in an earlier test by 38 in VN."}, "notes": ["The spectrum is that of independent particles, without local fields or spin–orbit coupling. The free electrons' damping isn't calculated, but taken as 0.1 eV. The transitions between bands are smeared by 0.1 eV, and their lifetimes, which would smooth peaks and dips, are left out.", "A reflectance is a flat surface's at normal incidence, and the colour is that of its mirror reflection in daylight. They and ε are means over polarisations. The film is free-standing and has that mean ε, and the sunlight is AM1.5G. The sphere is far smaller than the wavelength, and a value for a range is a mean over photon energy. The dip is the lowest clear local minimum from 390 to 750 nm, and its place is only rough.", "The lowest plasmon is taken as the first energy at which ε₁ rises through zero with an ε₂ under 2, or under 5 if that zero is sharp. The strongest peak of energy loss can lie far higher. Over 8 eV ε₁ often grazes zero, so the plasmon can be many eV wide, and another zero could have counted. Its energy hasn't been tested against measurement."], "values": {"unscreened_plasma_energy_of_free_electrons_eV": 3.29, "least_unscreened_plasma_energy_over_polarisations_eV": 1.91, "polarisation_of_plasmon_and_onset": "in the direction in which the crystal conducts best", "lowest_plasmon_eV": 15.62, "interband_onset_eV": null, "reflectance_percent": {"450 nm": 42, "550 nm": 38, "633 nm": 39, "650 nm": 39}, "permittivity_at_633_nm": {"ε1": 4.7, "ε2": 13}, "dip_in_reflectance": {"wavelength_nm": 520, "reflectance_percent": 37}, "interband_ε2": {"0.5 eV": 28, "0.75 eV": 19, "1 eV": 14, "1.25 eV": 15, "1.5 eV": 12, "2 eV": 13, "3 eV": 9.3, "5 eV": 6.7}, "colour_CIELAB": {"L*": 69, "a*": 3, "b*": -3, "C*": 5}, "sunlight_absorbed_by_an_opaque_piece_percent": 55, "daylight_through_a_10_nm_film_percent": 35, "width_of_hyperbolic_range_eV": 0.0, "absorption_of_a_small_sphere_in_water_um2_per_um3": {"400 to 700 nm": 15, "700 to 1350 nm": 8.4}, "mean_interband_ε2_from_800_to_2500_nm": 16}, "structure": {"cell": {"a": 11.229, "b": 3.987, "c": 7.14, "beta": 123.79}, "sites": [["Sr", "4i", 0.4376, 0, 0.6805], ["Ru", "4i", 0.1871, 0, 0.0698], ["C", "2a", 0, 0, 0], ["P", "4i", 0.1928, 0, 0.7466]], "relaxed_in": "r²SCAN", "starting_structure": "a calculated one from the Alexandria database"}, "ground_state": {"method": "r²SCAN", "program": "dft", "energy_above_hull_meV_per_atom": 30, "magnetic_order": "none"}, "notes_on_the_results": {"notes": ["The free electrons' plasma energy is 3.29 eV (4.5 along b, 2.9 at 23° from a and 1.9 at 11° from c). The plasmon is given for light polarised in the direction in which the crystal conducts best. That polarisation's ε₁ first rises through zero at 1.95 eV, but with an ε₂ of 8.8 that is too damped to count as a plasmon. The lowest zero that is sharp, or has little loss, is the plasmon at 15.62 eV.", "For light polarised in the direction in which the crystal conducts best, the ε₂ of the transitions between bands is already over 1 at 0.3 eV, the lowest energy that is looked at, so no onset is given. A clear window, in which it stays under 1 just above the plasmon, is looked for only where the plasmon lies under 5 eV.", "At 633 nm, by axis, ε is 0.08 + 8.8i along b, 6.1 + 5.2i nearly perpendicular to the ab plane and 7.8 + 24i at 8° from a. Depending on the polarisation, the reflectance runs from 24 to 54%, a contrast of 29 points by the unrounded values.", "The absorption of a small sphere of it in water has no strong, clear peak between 0.5 and 5 eV, but rises to 62 μm² per μm³ by 5 eV. The sphere's plasmon needs ε₁ near −3.5 and a small ε₂.", "From 3.66 eV to 5.58 eV, ε₁ is negative for one polarisation and positive for another, and that is the widest of several such stretches. But to count as hyperbolic it has to be larger in size than ε₂ in both, and no such range is 0.05 eV wide. Within that stretch it comes nearest at 4.56 eV, where ε is −3.9 + 6.3i at 9° from a and 6.0 + 9.6i nearly perpendicular to the ab plane."]}, "run_times": {"this_property": ["r²SCAN single point with independent-particle optics (7 atoms, 450 k-points, 93 bands, k·p interpolation between the k-points): 83 s on 4 vCPUs (AMD EPYC)."]}}